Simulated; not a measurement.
{"formula": "Li2GeSeS2", "space_group": "Cmc2_1", "property": "spin–orbit splittings at the band edges", "method": {"name": "r²SCAN with spin–orbit coupling", "program": "dft", "known_error": "In our tests on 11 semiconductors with no atom heavier than tellurium, r²SCAN's split-off energies were typically 5% under the measured ones (in Carrier and Wei, arXiv:cond-mat/0403409), while its gaps are usually too narrow, and its spin splittings have had only one test against measurement (Sakano et al., arXiv:1205.3005)."}, "notes": ["The bands, and so the gap, were made self-consistent with spin–orbit coupling, with no atom moved.", "Coordinates of k are in the reciprocal axes of the conventional cell.", "The remaining notes are on the crystal's structure and ground state.", "The gap in r²SCAN is typically 20 to 30% too narrow, by our tests."], "caution": "Some of these results are doubtful; see the notes after them.", "structure": {"cell": {"a": 11.779, "b": 6.89, "c": 6.373}, "sites": [["Li", "8b", 0.1749, 0.147, 0], ["Ge", "4a", 0, 0.3264, 0.4666], ["Se", "4a", 0, 0.3407, 0.8505], ["S", "8b", 0.1569, 0.1846, 0.3755]], "relaxed_in": "r²SCAN", "starting_structure": "a calculated one, made by putting other elements into a structure from the Materials Project or the Crystallography Open Database and relaxing it with the learned potential PET-OMat"}, "values": {"r²SCAN_gap_without_the_coupling_eV": 2.59, "r²SCAN_gap_with_the_coupling_eV": 2.56, "valence_top_at": "Γ", "conduction_bottom_at": "near k = (0, 0.67, 0.31)", "valence_spin_splitting_meV": 0, "valence_spin_splitting_coefficient_α_eV_Å": "under 0.05", "conduction_spin_splitting_meV": 18}, "ground_state": {"method": "r²SCAN", "program": "dft", "energy_above_hull_meV_per_atom": 0, "magnetic_order": "none"}, "notes_on_the_results": {"notes": ["Without the coupling, the valence edge at Γ has three levels within 290 meV. With it, the second pair of levels there lies 191 meV lower than the first, and the third 352 meV lower. The closest fit to one threefold level has a split-off energy of 166 meV. That doesn't count as a value, since without the coupling another level lies only 216 meV beyond them, and may be among those pairs.", "Without the coupling, the conduction edge isn't a threefold level that lies clear of the other bands, so it gets no split-off energy.", "Spins at the valence edge: the band's two branches lie within 1 meV of each other. Near Γ they have no splitting that is linear in k, or one with a coefficient under 0.05 eV Å. The fit gives about 0.028, which is too small to be resolved here.", "Spins at the conduction edge: the band's two branches lie 18 meV apart, with their spins along [1 0 0]. The edge is a valley away from the k-points at which time reversal makes them meet, so it has no linear coefficient."]}, "run_times": {"this_property": ["r²SCAN+SOC single point with band energies (12 atoms, 36 k-points, with a search for the band edges over many further k-points): 29 s on 16 vCPUs (AMD EPYC)."]}}